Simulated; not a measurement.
{"formula": "RbYO2", "space_group": "R-3m", "property": "infrared spectrum", "method": {"name": "r²SCAN, from the harmonic vibrations at Γ and the Born charges", "program": "dft", "known_error": "In our tests of r²SCAN on 200 measured infrared and Raman lines of 41 crystals, half of the frequencies were within 1.6% and nine in ten within 7%, soft ones worst, but no intensity was compared with a measurement."}, "notes": ["By symmetry, the optical modes are A1g + Eg, seen in Raman spectra alone; and 2A2u + 2Eu, seen in infrared spectra alone.", "Only a few kinds of bond are examined in naming a mode's motion, so it may also stretch others.", "The lines are at their harmonic, transverse frequencies. Stability away from Γ wasn't calculated. Intensities are areas, averaged over directions and for a mole of the formula as it's written. A relative one has the largest as 100, and is null where symmetry forbids the line. Brackets give the direction of the field that is absorbed. Only the main shares of the kinetic energy are given.", "The remaining notes are on the crystal's structure and ground state.", "The gap in r²SCAN is typically 20 to 30% too narrow, by our tests."], "values": {"infrared_active_lines": 4, "strongest_line_cm-1": 249, "its_intensity_km_per_mol": 2012, "total_intensity_km_per_mol": 2654, "highest_polar_longitudinal_frequency_cm-1": 521, "lines": [{"frequency_cm-1": 76, "symmetry": "Eu (⊥ c)", "relative_intensity": 0, "raman_active": false, "kinetic_energy": "Rb 58%, Y 35%"}, {"frequency_cm-1": 155, "symmetry": "A2u (∥ c)", "relative_intensity": 6, "raman_active": false, "kinetic_energy": "Rb 57%, O 22%, Y 21%"}, {"frequency_cm-1": 249, "symmetry": "Eu (⊥ c)", "relative_intensity": 100, "raman_active": false, "kinetic_energy": "O 78%, Y 22%", "motion": "stretches Y–O"}, {"frequency_cm-1": 349, "symmetry": "Eg", "relative_intensity": null, "raman_active": true, "kinetic_energy": "O 100%", "motion": "stretches Y–O"}, {"frequency_cm-1": 362, "symmetry": "A2u (∥ c)", "relative_intensity": 25, "raman_active": false, "kinetic_energy": "O 63%, Y 36%", "motion": "stretches Y–O"}, {"frequency_cm-1": 476, "symmetry": "A1g", "relative_intensity": null, "raman_active": true, "kinetic_energy": "O 100%"}]}, "structure": {"cell": {"a": 3.482, "c": 19.517}, "sites": [["Rb", "3a", 0, 0, 0], ["Y", "3b", 0, 0, 0.5], ["O", "6c", 0, 0, 0.2253]], "relaxed_in": "r²SCAN", "starting_structure": "a calculated one from the Materials Project"}, "ground_state": {"method": "r²SCAN", "program": "dft", "energy_above_hull_meV_per_atom": 0, "magnetic_order": "none"}, "notes_on_the_results": {"notes": ["The Born charges, as means over directions and each element's atoms, are 1.27 for Rb, 3.57 for Y and −2.42 for O. A line's dipole needn't follow from the mean Born charges, since their principal values run from 1.07 to 1.66 for Rb and from 2.51 to 4.10 for Y."]}, "run_times": {"this_property": ["r²SCAN DFPT Γ-point phonons, permittivity and Born charges with their ground state (4 atoms, 196 k-points, further k-points of its own for the field's response): 11 s on 4 vCPUs (AMD EPYC 9R45)."]}}